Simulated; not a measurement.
{"formula": "Ca3NiCu8", "space_group": "R-3m", "property": "relaxed structure and formation energy", "method": {"name": "r²SCAN", "program": "dft", "known_error": "On alloys and other crystals with few anions or none in our tests, it missed measured formation enthalpies by 0.05 eV per atom and volumes by 1.5% on average. Its competing phases and elements may have used any of our builds. Put on one zero, their energies agreed within 0.13 meV per atom in nine of ten, but about one magnetic run in fifty ended in another state."}, "notes": ["A learned potential took the relaxation's first steps, and DFT finished it. No distortion of lower symmetry was looked for, except any that an order of spins or orbitals brings, so the crystal may be unstable against one.", "The hull is built from a list of measured and predicted phases of these elements, in the same method. Most of those were relaxed by a learned potential and then loosely by DFT, which in a few left the potential's cell as it was.", "In our tests the cohesive energies of 22 transition metals missed by 0.4 eV per atom on average, and a compound carries its elements' errors in proportion.", "The states at the Fermi level are averaged over about 0.1 eV.", "A label such as Ca1 counts that element's sites, in the structure's order.", "The formation energy is relative to fcc Ca, ferromagnetic fcc Ni and fcc Cu.", "Our list of phases has no other structure of this formula, so none was compared."], "values": {"formation_energy_eV_per_atom": -0.107, "energy_above_hull_meV_per_atom": 8, "cohesive_energy_eV_per_atom": 3.61, "band_gap_eV": 0.0, "states_at_fermi_level_per_eV_per_atom": 0.46, "unenhanced_sommerfeld_coefficient_mJ_per_K2_per_mol_of_atoms": 1.1, "density_g_per_cm3": 6.11, "volume_Å3_per_atom": 15.56, "magnetic_order": "none", "dimensions_of_bonding": 3, "is_polar": false, "nearest_neighbours_Å": {"Cu–Cu": 2.48, "Ni–Cu": 2.57, "Ca–Cu": 2.95}, "neighbours": {"Ca1": "18 Cu (6 at 2.95 and 12 at 3.25 Å) and 2 Ca at 3.52 Å", "Ca2": "9 Cu (6 at 2.97 and 3 at 3.10 Å), 3 Ni at 3.01 Å and 4 Ca (3 at 3.19 and 1 at 3.52 Å)", "Ni": "6 Cu at 2.57 Å and 6 Ca at 3.01 Å [icosahedron]", "Cu1": "9 Cu (3 at 2.48, 3 at 2.51 and 3 at 2.95 Å) and 3 Ca at 2.95 Å", "Cu2": "6 Cu at 2.48 to 2.59 Å, 1 Ni at 2.57 Å and 5 Ca (2 at 2.97, 1 at 3.10 and 2 at 3.25 Å) [icosahedron]"}, "lowest_mixture_of_other_formulas": [{"formula": "CaCu5", "space_group": "P6/mmm", "share_of_atoms": 0.688, "formation_energy_eV_per_atom": -0.115, "structure_is_from": "the Materials Project"}, {"formula": "CaCu", "space_group": "P2_1/m", "share_of_atoms": 0.188, "formation_energy_eV_per_atom": -0.108, "structure_is_from": "the Materials Project"}, {"formula": "CaNi2", "space_group": "Fd-3m", "share_of_atoms": 0.125, "formation_energy_eV_per_atom": -0.121, "structure_is_from": "the Materials Project"}], "energy_above_that_mixture_meV_per_atom": 8}, "structure": {"cell": {"a": 5.112, "c": 24.748}, "sites": [["Ca", "3a", 0, 0, 0], ["Ca", "6c", 0, 0, 0.1422], ["Ni", "3b", 0, 0, 0.5], ["Cu", "6c", 0, 0, 0.3319], ["Cu", "18h", 0.1647, 0.8353, 0.4146]], "relaxed_in": "r²SCAN", "before_relaxation": {"source": "a calculated one from the Open Quantum Materials Database", "space_group": "R-3m", "cell": {"a": 5.122, "c": 24.889}, "sites": [["Ca", "3a", 0, 0, 0], ["Ca", "6c", 0, 0, 0.142], ["Ni", "3b", 0, 0, 0.5], ["Cu", "6c", 0, 0, 0.3324], ["Cu", "18h", 0.1655, 0.8345, 0.4151]]}}, "notes_on_the_results": {"notes": ["The relaxed crystal is itself among the listed phases, one from OQMD.", "No lower state came from starting with parallel or opposed spins."]}, "run_times": {"relaxation_and_ground_state": ["The learned potential PET-OMat, first guess at the structure, which DFT may not use (12 atoms): 10 s on 4 vCPUs (Intel Xeon).", "r²SCAN single point, 7 runs (12 atoms): from 17 s (196 k-points, light settings) to 33 s (500 k-points) on 4 vCPUs (Intel Xeon), summing to 2.9 min.", "r²SCAN single point, 3 runs (24 atoms, spin-polarised, light settings): from 32 s (98 k-points) to 1.7 min (128 k-points) on 16 vCPUs (Intel Xeon), summing to 3.1 min.", "r²SCAN relaxation (12 atoms, 242 k-points, 5 steps): 6 s on 16 vCPUs (AMD EPYC).", "r²SCAN single point with band energies (12 atoms, 256 k-points, bands at 150 k-points): 21 s on 16 vCPUs (Intel Xeon).", "Together these used 70 vCPU-minutes."]}}